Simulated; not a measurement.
{"formula": "Pb4SiO4Br4", "space_group": "P2_1/c", "property": "band gap", "method": {"name": "HSE06, without phonons or spin–orbit coupling, but for the values that name the coupling", "program": "dft", "known_error": "In our tests on ten halides of Tl or Pb, HSE06 without spin–orbit coupling missed the measured gap by 0.3 eV on average, either way."}, "notes": ["HSE06's band edges were sought on its k-mesh, at points where the ground state's bands lie at or near their edges, and where its own levels pointed to a narrower gap. So a place that symmetry doesn't fix is usually taken from those bands, and is only rough.", "The change that spin–orbit coupling makes to the gap is from HSE06 made self-consistent with it.", "HSE06's band edges weren't searched for again with the coupling, so its gap with that may really be narrower.", "In our tests on five halides of Tl or Pb, HSE06's gap with the coupling was 0.4 to 1.0 eV narrower than the measured one.", "Coordinates of k are in the reciprocal axes of the conventional cell."], "caution": "The crystal's structure or ground state is in some doubt; see the notes after the results.", "values": {"band_gap_eV": 4.04, "gap_type": "indirect, but nearly direct", "valence_top_at": "zone-boundary point k = (0.5, 0, 0)", "conduction_bottom_at": "near k = (0.27, 0.35, 0.28)", "least_direct_gap_eV": 4.06, "least_direct_gap_at": "near k = (0.27, 0.18, 0.28)", "band_gap_with_spin_orbit_eV": 3.41, "least_direct_gap_with_spin_orbit_eV": 3.43}, "structure": {"cell": {"a": 9.084, "b": 16.355, "c": 8.449, "beta": 92.17}, "sites": [["Pb", "4e", 0.0596, 0.2021, 0.0119], ["Pb", "4e", 0.1494, 0.0341, 0.3565], ["Pb", "4e", 0.3314, 0.5179, 0.3026], ["Pb", "4e", 0.3803, 0.743, 0.9221], ["Si", "4e", 0.1304, 0.6501, 0.1418], ["O", "4e", 0.0231, 0.1724, 0.2746], ["O", "4e", 0.122, 0.5518, 0.1004], ["O", "4e", 0.1446, 0.709, 0.9875], ["O", "4e", 0.2785, 0.6588, 0.2577], ["Br", "2a", 0, 0, 0], ["Br", "2d", 0.5, 0, 0.5], ["Br", "4e", 0.2226, 0.1522, 0.6337], ["Br", "4e", 0.3144, 0.6225, 0.6599], ["Br", "4e", 0.3726, 0.1123, 0.1169]], "relaxed_in": "r²SCAN", "starting_structure": "a measured one from the Crystallography Open Database"}, "ground_state": {"method": "r²SCAN", "program": "dft", "energy_above_hull_meV_per_atom": 0, "band_gap_eV": 3.55, "band_gap_with_spin_orbit_eV": 2.9, "magnetic_order": "none"}, "notes_on_the_results": {"notes": ["At their nearest, the two edges' k-points lie 0.29 Å⁻¹ apart.", "The remaining notes are on the crystal's structure and ground state.", "The ground state's band edges weren't searched for again with spin–orbit coupling, so its gap with that may be too wide."]}, "run_times": {"this_property": ["HSE06 single point with band energies, 2 runs (52 atoms, 4 k-points): 59 s (bands at 4 k-points) and 98 s (bands at 9 k-points) on 32 vCPUs.", "HSE06+SOC single point with band energies (52 atoms, 4 k-points, bands at 4 k-points): 8.5 min on 32 vCPUs (Intel Xeon).", "Together these used 5.9 vCPU-hours."]}}